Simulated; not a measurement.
{"formula": "YAlGe", "space_group": "Cmcm", "property": "surface energy and work function", "of": {"face": "(1 3 0)", "termination": "Ge, with Y at 0.30 Å beneath it as cut"}, "method": {"name": "r²SCAN on a slab", "program": "dft", "known_error": "In our r²SCAN tests, work functions were 0.2 eV too low on average and up to 0.7 (37 faces of 16 crystals), and five elements' mean surface energies within 21% of measurement; compounds' are untested."}, "notes": ["The surface stress is rough: in our test on one face of a metal, it went from 0.8 to 1.9 N/m with the mesh and the thickness.", "The slab is bare and stoichiometric. A learned potential (PET-OMat) chose its cut and starting positions, from which r²SCAN relaxed it. A reconstruction may have been missed, and no other thickness was tried."], "caution": "The crystal's structure or ground state is in some doubt; see the notes after the results.", "structure": {"cell": {"a": 4.032, "b": 10.476, "c": 5.758}, "sites": [["Y", "4c", 0, 0.3101, 0.25], ["Al", "4a", 0, 0, 0], ["Ge", "4c", 0, 0.6049, 0.25]], "relaxed_in": "r²SCAN", "starting_structure": "a measured one from the Crystallography Open Database", "slab": {"atoms": 30, "thickness_A": 13.2, "surface_cell": {"a": 5.76, "b": 8.0, "gamma": 90.0}}}, "values": {"surface_energy_J_per_m2": 0.98, "work_function_eV": 3.95, "tensile_surface_stress_averaged_over_directions_N_per_m": 1.6, "outer_atoms_move_out_from_slab_middle_A": {"Ge": 0.04}}, "ground_state": {"method": "r²SCAN", "program": "dft", "energy_above_hull_meV_per_atom": 0, "magnetic_order": "none"}, "notes_on_the_results": {"notes": ["The cut breaks 8.7 Al–Ge (2.71 Å), 8.7 Y–Al (3.18 Å) and 8.7 Y–Ge (2.95 to 3.09 Å) bonds per nm², for the two new faces together.", "The remaining notes are on the crystal's structure and ground state.", "Learned potentials relaxed some other structures of this formula and put them higher, and DFT didn't calculate them, so one may still be lower."]}, "run_times": {"this_property": ["The learned potential PET-OMat, first guess at the structure, which DFT may not use (6 atoms): 10 s on 4 vCPUs (AMD EPYC).", "The learned potential PET-OMat, screening and relaxations of candidate slabs, 3 runs (at most 112 atoms): from 27 s (1 face) to 2.1 min (12 faces) on 16 vCPUs (AMD EPYC), summing to 3.0 min.", "r²SCAN relaxation in a fixed cell, 5 runs (cell with vacuum): from 16 s (18 atoms, 63 k-points, 4 steps) to 57 s (36 atoms, 36 k-points, 5 steps) on 16 vCPUs (AMD EPYC), summing to 3.0 min.", "r²SCAN single point, 10 runs: from 10 s (6 atoms, 2,352 k-points) to 53 s (36 atoms, 84 k-points, cell with vacuum) on 16 vCPUs (AMD EPYC), summing to 4.2 min.", "Together these used 2.7 vCPU-hours.", "These runs were for 5 cuts of its faces together."]}}